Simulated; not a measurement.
{"formula": "BaIrO3", "space_group": "C2/m", "property": "core-level shift in X-ray photoemission", "of": {"line": "Ba 3d", "reference": "barium, in space group 229"}, "method": {"name": "r²SCAN without spin–orbit coupling, with a core electron lifted to the Fermi level on one atom in a supercell of 90 atoms, and the valence electrons relaxed (ΔSCF). Our own script subtracts the reference crystal's result", "program": "VASP 6.6.1", "known_error": "Our only tests on magnets were ten lines of Fe, Co, Ni, NiO, Co₃Sn₂S₂, CuBi₂O₄ and VN (to which r²SCAN gives moments), of which divalent Cu's lay 1.5 eV below the measured one, and the others from 0.7 below to 0.4 above, while in ionic oxides without moments most lines were about 1 eV too high."}, "notes": ["The spins were started in the crystal's antiferromagnetic order. The reference, barium, is calculated with no moments allowed, so any shift includes what the moments themselves do.", "The sites of Ba are numbered as the structure lists them, and a value without a site is the mean over its atoms.", "A positive shift is a higher binding energy than the reference's. The initial-state part is from the level's depth in the ground state, and the screening part is positive where the hole is screened less well than in the reference. Satellites, vibrations and surfaces are left out.", "The level's depth is from the crystal's own cell, and the screening part from two runs of the supercell with the same settings, with the hole and without. There the hole's atom is a species of its own, and the others may have softer PAW files.", "The reference was calculated at its measured structure.", "The remaining notes are on the crystal's structure and ground state.", "A real form can lie above another if it is made at high pressure or temperature. DFT can also misrank two forms, as r²SCAN puts rutile above anatase, and hcp Co above bcc.", "Without a U, r²SCAN can turn an insulating oxide or halide with moments into a metal.", "r²SCAN can give a metal moments that are too large, or that the real one lacks, and can choose the wrong order."], "caution": "Some of these results are doubtful; see the notes after them.", "values": {"binding_energy_from_the_fermi_level_eV": 779.29, "binding_energy_shift_eV": -1.21, "initial_state_part_eV": -2.6, "screening_part_eV": 1.39, "binding_energy_from_the_fermi_level_by_site_eV": {"Ba1": 779.34, "Ba2": 779.21, "Ba3": 779.31}, "binding_energy_shift_by_site_eV": {"Ba1": -1.16, "Ba2": -1.29, "Ba3": -1.19}, "initial_state_part_by_site_eV": {"Ba1": -2.55, "Ba2": -2.68, "Ba3": -2.58}, "screening_part_by_site_eV": {"Ba1": 1.39, "Ba2": 1.39, "Ba3": 1.4}, "counted_from": "the Fermi level", "reference_counted_from": "the Fermi level"}, "structure": {"cell": {"a": 10.096, "b": 5.751, "c": 14.898, "beta": 103.36}, "sites": [["Ba", "4i", 0.1342, 0, 0.4265], ["Ba", "4i", 0.2709, 0, 0.7482], ["Ba", "4i", 0.3523, 0, 0.0763], ["Ir", "2a", 0, 0, 0], ["Ir", "2d", 0, 0.5, 0.5], ["Ir", "4i", 0.036, 0, 0.1742], ["Ir", "4i", 0.422, 0, 0.3257], ["O", "4i", 0.1428, 0, 0.9242], ["O", "4i", 0.2139, 0, 0.2705], ["O", "4i", 0.3856, 0, 0.5962], ["O", "8j", 0.0476, 0.2512, 0.762], ["O", "8j", 0.1024, 0.2313, 0.0938], ["O", "8j", 0.1141, 0.2602, 0.5837]], "relaxed_in": "r²SCAN", "starting_structure": "a measured one from the Crystallography Open Database"}, "ground_state": {"method": "r²SCAN", "program": "our DFT code", "energy_above_hull_meV_per_atom": 11, "magnetic_order": "antiferromagnetic", "kind_of_order_is_decided_in_this_method": false}, "notes_on_the_results": {"notes": ["A magnetic oxide or halide that has no gap here may be a false metal, whose orbitals can rearrange throughout the supercell once the hole lowers the symmetry, and so make the hole too cheap. A cell of 30 atoms gives the same cost within 0.2 eV, which shows no sign of such a rearrangement. It doesn't tell whether the real crystal has a gap.", "The remaining notes are on the crystal's structure and ground state.", "The crystal lies 11 meV per atom above another structure of this formula, one from our own calculations in space group Pnma.", "The magnetic order is undecided, since the lowest states are too close to rank with confidence."]}, "run_times": {"this_property": ["VASP, r²SCAN ground state with its core levels, 2 runs: 29 s (1 atom, 15×15×15 k-mesh) and 48 min (30 atoms, 243 k-points, spin-polarised) on 16 vCPUs.", "VASP, r²SCAN ΔSCF core-level binding energy from a ground state and a core-hole run, 7 runs: from 5.8 min (27 atoms, 3×3×3 k-mesh) to 92 min (90 atoms, 18 k-points, spin-polarised) on 16 vCPUs, summing to 4.2 h.", "Together these used 80 vCPU-hours.", "Its runs, timed or not, include those on its reference."]}}